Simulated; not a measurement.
{"material": "amorphous SiO₂/largely crystalline HfO₂ with an oxide layer of 75% Lu and 25% Ga", "family": "dipole layers between amorphous silica and largely crystalline hafnia", "design": {"dopant": "Ga", "codopant": "Lu", "share": 75}, "added_cations_1e14_per_cm2": {"Ga": 1.81, "Lu": 5.44}, "method": "Learned potentials made this structure. NEP89 quenched the two films, and PET-MAD relaxed them, and then, with every mass set to 25 u, melted the middle of the stack at 5000 K, held it at 3200 K for 4.5 ps, cooled it to 1400 K in 9 ps and then to 100 K, and relaxed it. r²SCAN at 500 eV (PAW, Γ point, dipole correction) then relaxed it for up to 12 steps, towards 0.12 eV/Å. Atoms tagged 0 stayed where the potentials put them, and those tagged 2 moved as one body. The undoped stacks' and crystalline oxides' values were calculated beforehand in the DFT code, with the same PAW files. A threshold shift is the vacuum step of a blank, which is the same stack with a layer of HfO₂, less this stack's.", "check_against_measurements": "This method missed its check: for six elements, differences between mean shifts were 0.32 V off, where 0.25 was allowed and predicting no change gives 0.44. That supports a large change's direction, and not its size. The other quantities are unchecked. No measured shift was compared for Ga. No measured shift was compared for Lu.", "limits": "There is no silicon channel, gate metal or fixed charge, and the layer was put at the interface by hand. The potentials have no explicit long-range electrostatics. PET-MAD's energies favour large dipoles more than r²SCAN's do, so it probably exaggerates differences between layers. The slab's free faces can set its gap. The melt's height is fixed by an assumed volume for each oxide, which the added thickness mostly repeats.", "note": "This is one small glass. Its step scatters from glass to glass by 0.6 to 1.2 V, depending on the layer, so only the mean of many is a prediction. A state's shares are as the DFT code divides it among the atoms, and another division would give other shares.", "zero_of_the_shifts": "The blank only adds HfO₂ to HfO₂, which should shift nothing, yet its vacuum step lies 0.26 ± 0.05 V from that of the stack with no layer, for an unknown cause. So the zero of these shifts is unsure by about that much, and those from the blank were mostly more negative than the measured ones. This layer's mean shift is negative from the blank and positive from the stack with no layer, so the calculation doesn't show which way it moves a threshold.", "threshold_shift_of_all_cells_V": {"mean": -0.138, "standard_error": 0.07, "cells": 128, "mean_from_the_stack_with_no_layer": 0.127}, "r2SCAN": {"vacuum_step_hafnia_less_silica_eV": -0.124, "slab_gap_eV": 3.505, "highest_filled_state_shares": {"O": 0.96, "Si": 0.0, "Hf": 0.04, "Lu": 0.0, "Ga": 0.0}, "lowest_empty_state_shares": {"O": 0.43, "Si": 0.03, "Hf": 0.35, "Lu": 0.18, "Ga": 0.01}, "threshold_shift_V": -1.245, "largest_force_left_eV_per_angstrom": 0.109, "dopants": {"Ga": {"effective_coordination_number": 4.77, "oxygen_bond_angstrom": 1.92, "share_of_its_oxygens_on_Si": 0.6, "share_of_its_oxygens_on_Hf": 0.5}, "Lu": {"effective_coordination_number": 4.91, "oxygen_bond_angstrom": 2.194, "share_of_its_oxygens_on_Si": 0.65, "share_of_its_oxygens_on_Hf": 0.38}}, "Si_O_Si_bridges": 39, "oxygens_on_one_Si": 18, "O_O_bonds": 0}, "structure_from_the_learned_potentials": {"cell_angstrom": [10.5, 10.5, 29.0], "elements": "O O Si O O O O Si Si O O Si O O O Si O O Si Si Si O O Si O O O Si O O Si Si O O O O O Si Si O O O Si Si O O Si O O Si O O O O O O O O O Si O Si Si O O O O Si Si O O Si Hf O O O Hf Hf O O O Hf O Hf O Hf Hf O O Hf Hf O O O O Hf O O O O Hf Hf O Hf Hf O O O O O O O O O Hf Hf Hf Hf O O O O O Hf O O Hf O O O O Hf O O O Hf Hf O O O Hf O O O Lu O O O Lu Ga Lu Ga Lu O O O O Lu O O Lu O O O", "tags": "10001011101011000110110111110011001110110101000100010101111001010000100011221212111121222222212221121212211211221112122212211111111212221122122111111111111111111111", "positions_angstrom": [[3.008, 2.356, 12.964], [0.514, 7.755, 8.125], [7.578, 5.099, 6.163], [5.448, 2.96, 7.517], [0.414, 1.485, 12.915], [6.96, 9.418, 5.946], [8.617, 9.039, 13.902], [9.731, 2.584, 13.23], [2.989, 0.335, 9.748], [1.35, 4.02, 5.579], [7.85, 5.279, 16.108], [0.034, 3.964, 6.563], [1.93, 1.166, 10.704], [4.297, 9.079, 13.66], [3.249, 5.728, 5.809], [6.077, 6.374, 8.417], [7.47, 6.648, 5.589], [9.701, 6.513, 9.813], [1.96, 1.326, 12.344], [3.808, 7.034, 6.573], [6.065, 3.475, 10.862], [4.766, 3.577, 9.902], [5.039, 7.69, 5.744], [7.04, 5.665, 14.719], [10.384, 8.793, 11.38], [7.741, 0.814, 10.677], [6.021, 2.217, 12.01], [5.301, 6.193, 11.396], [6.71, 7.757, 7.85], [0.316, 5.029, 7.755], [8.038, 0.105, 9.277], [3.423, 9.251, 12.296], [4.504, 6.445, 7.947], [2.979, 3.756, 7.65], [6.582, 10.2, 12.793], [3.897, 10.032, 10.898], [9.964, 3.34, 14.682], [4.164, 3.02, 8.474], [9.26, 8.051, 10.551], [5.672, 4.712, 14.76], [4.05, 3.232, 5.326], [1.817, 6.175, 9.758], [5.555, 2.891, 5.911], [7.206, 1.002, 12.166], [9.461, 0.794, 8.757], [3.743, 1.508, 8.883], [9.966, 0.881, 7.228], [8.418, 9.037, 9.531], [0.534, 10.145, 6.915], [2.902, 4.169, 6.059], [2.411, 9.718, 8.654], [6.162, 6.182, 9.988], [6.595, 4.036, 5.399], [3.654, 6.516, 14.821], [0.008, 2.388, 6.951], [5.612, 7.562, 12.09], [2.599, 7.937, 11.814], [7.508, 3.619, 10.256], [1.256, 5.674, 12.296], [0.559, 6.25, 8.766], [9.084, 4.483, 5.997], [2.144, 7.096, 15.229], [1.488, 8.949, 7.569], [3.769, 5.755, 11.303], [8.576, 0.774, 6.417], [6.12, 1.372, 5.736], [6.996, 5.216, 7.698], [7.029, 0.372, 6.672], [2.283, 6.406, 11.332], [2.605, 8.134, 6.683], [6.599, 0.377, 8.296], [6.583, 7.89, 6.226], [9.316, 3.698, 19.495], [2.798, 8.965, 20.057], [6.404, 5.567, 23.666], [1.485, 0.319, 21.86], [3.936, 3.972, 19.481], [2.596, 9.066, 22.142], [8.361, 1.662, 13.158], [9.262, 3.818, 21.661], [5.289, 3.981, 17.697], [1.201, 5.485, 18.084], [2.661, 0.11, 17.897], [6.27, 2.216, 17.171], [3.962, 2.069, 23.63], [4.012, 5.303, 16.543], [0.01, 0.316, 23.247], [4.015, 0.32, 21.666], [9.211, 2.069, 23.621], [2.599, 2.069, 22.15], [7.846, 5.566, 22.138], [9.209, 5.572, 23.617], [6.406, 9.062, 23.666], [10.22, 4.174, 17.512], [1.153, 2.067, 23.674], [5.261, 0.314, 23.251], [4.013, 3.816, 21.666], [10.495, 2.078, 19.318], [5.144, 2.025, 15.59], [6.732, 3.815, 21.859], [6.872, 5.579, 18.205], [5.259, 7.314, 23.244], [5.114, 8.817, 19.075], [5.26, 3.815, 23.252], [7.848, 2.066, 22.143], [10.456, 9.298, 19.247], [10.491, 5.542, 19.692], [1.482, 3.817, 21.86], [8.236, 5.476, 13.591], [5.267, 5.709, 19.512], [9.26, 7.316, 21.655], [6.732, 0.316, 21.856], [2.683, 5.495, 20.016], [5.464, 6.651, 16.859], [4.92, 8.236, 15.365], [0.007, 3.817, 23.249], [9.491, 7.441, 19.429], [2.596, 5.569, 22.144], [1.152, 5.57, 23.668], [9.264, 0.321, 21.659], [5.662, 0.769, 18.414], [4.01, 7.314, 21.66], [6.405, 2.063, 23.67], [3.85, 0.184, 19.35], [3.324, 2.111, 19.929], [7.999, 5.556, 19.909], [9.366, 0.497, 19.575], [8.057, 2.063, 20.095], [7.924, 2.077, 15.985], [1.596, 5.649, 15.845], [6.35, 9.4, 16.24], [0.007, 7.316, 23.241], [7.992, 9.147, 20.025], [1.479, 7.317, 21.849], [3.962, 9.065, 23.616], [7.846, 9.066, 22.136], [6.874, 9.281, 18.275], [0.316, 7.277, 17.8], [6.73, 7.316, 21.849], [1.154, 9.064, 23.666], [3.895, 7.296, 19.551], [9.211, 9.068, 23.611], [3.961, 5.57, 23.621], [2.805, 4.124, 17.789], [8.376, 10.445, 15.571], [5.966, 4.749, 11.971], [10.44, 10.063, 15.638], [9.799, 3.833, 12.221], [1.116, 9.354, 17.312], [7.164, 8.361, 12.914], [4.861, 2.929, 13.809], [8.914, 3.627, 16.33], [0.165, 9.304, 13.498], [3.064, 6.661, 17.796], [0.89, 7.445, 14.262], [8.351, 0.101, 17.791], [8.194, 7.383, 11.601], [8.419, 5.181, 11.328], [2.678, 8.467, 15.932], [2.209, 10.265, 12.871], [0.026, 5.375, 13.93], [7.756, 3.662, 18.061], [7.863, 7.445, 18.101], [6.531, 7.238, 14.485]]}, "structure_after_r2SCAN": {"cell_angstrom": [10.5, 10.5, 29.0], "elements": "O O Si O O O O Si Si O O Si O O O Si O O Si Si Si O O Si O O O Si O O Si Si O O O O O Si Si O O O Si Si O O Si O O Si O O O O O O O O O Si O Si Si O O O O Si Si O O Si Hf O O O Hf Hf O O O Hf O Hf O Hf Hf O O Hf Hf O O O O Hf O O O O Hf Hf O Hf Hf O O O O O O O O O Hf Hf Hf Hf O O O O O Hf O O Hf O O O O Hf O O O Hf Hf O O O Hf O O O Lu O O O Lu Ga Lu Ga Lu O O O O Lu O O Lu O O O", "tags": "10001011101011000110110111110011001110110101000100010101111001010000100011221212111121222222212221121212211211221112122212211111111212221122122111111111111111111111", "positions_angstrom": [[2.837, 2.36, 12.824], [0.514, 7.755, 8.125], [7.578, 5.099, 6.163], [5.448, 2.96, 7.517], [0.26, 1.469, 12.774], [6.96, 9.418, 5.946], [8.446, 8.98, 13.74], [9.59, 2.579, 13.087], [2.943, 0.358, 9.712], [1.35, 4.02, 5.579], [7.614, 5.296, 15.892], [0.034, 3.964, 6.563], [1.817, 1.176, 10.581], [4.134, 9.068, 13.516], [3.249, 5.728, 5.809], [6.077, 6.374, 8.417], [7.47, 6.648, 5.589], [9.685, 6.503, 9.764], [1.805, 1.315, 12.217], [3.808, 7.034, 6.573], [6.002, 3.443, 10.806], [4.69, 3.613, 9.885], [5.039, 7.69, 5.744], [6.807, 5.643, 14.51], [10.305, 8.821, 11.275], [7.718, 0.694, 10.667], [5.909, 2.152, 11.883], [5.22, 6.141, 11.35], [6.71, 7.757, 7.85], [0.316, 5.029, 7.755], [8.042, 0.076, 9.24], [3.268, 9.248, 12.182], [4.504, 6.445, 7.947], [2.979, 3.756, 7.65], [6.426, 10.207, 12.79], [3.831, 10.067, 10.858], [9.773, 3.337, 14.526], [4.164, 3.02, 8.474], [9.203, 8.044, 10.463], [5.442, 4.688, 14.573], [4.05, 3.232, 5.326], [1.829, 6.128, 9.711], [5.555, 2.891, 5.911], [7.084, 0.955, 12.097], [9.461, 0.794, 8.757], [3.743, 1.508, 8.883], [9.966, 0.881, 7.228], [8.42, 9.003, 9.379], [0.534, 10.145, 6.915], [2.902, 4.169, 6.059], [2.411, 9.718, 8.654], [6.132, 6.101, 9.966], [6.595, 4.036, 5.399], [3.359, 6.478, 14.575], [0.008, 2.388, 6.951], [5.496, 7.575, 11.915], [2.501, 7.924, 11.662], [7.428, 3.542, 10.165], [1.164, 5.637, 12.219], [0.559, 6.25, 8.766], [9.084, 4.483, 5.997], [1.875, 7.086, 15.011], [1.488, 8.949, 7.569], [3.696, 5.692, 11.326], [8.576, 0.774, 6.417], [6.12, 1.372, 5.736], [6.996, 5.216, 7.698], [7.029, 0.372, 6.672], [2.223, 6.364, 11.296], [2.605, 8.134, 6.683], [6.599, 0.377, 8.296], [6.583, 7.89, 6.226], [8.949, 3.696, 19.22], [2.364, 8.94, 19.698], [5.946, 5.556, 23.337], [1.027, 0.308, 21.531], [3.546, 3.935, 19.176], [2.138, 9.055, 21.813], [8.235, 1.634, 13.061], [8.804, 3.807, 21.333], [4.955, 3.917, 17.478], [0.852, 5.465, 17.832], [2.306, 0.174, 17.561], [6.013, 2.171, 17.021], [3.504, 2.058, 23.301], [3.685, 5.22, 16.266], [-0.449, 0.305, 22.918], [3.557, 0.309, 21.337], [8.752, 2.058, 23.292], [2.141, 2.058, 21.822], [7.388, 5.556, 21.809], [8.751, 5.561, 23.288], [5.947, 9.051, 23.338], [9.913, 4.133, 17.269], [0.695, 2.056, 23.345], [4.802, 0.303, 22.922], [3.554, 3.805, 21.338], [10.105, 2.069, 19.09], [4.855, 1.993, 15.46], [6.273, 3.804, 21.53], [6.495, 5.57, 17.948], [4.801, 7.303, 22.916], [4.681, 8.769, 18.678], [4.802, 3.804, 22.923], [7.39, 2.055, 21.815], [10.018, 9.312, 18.907], [10.088, 5.549, 19.411], [1.024, 3.806, 21.532], [8.019, 5.45, 13.397], [4.863, 5.699, 19.232], [8.801, 7.305, 21.326], [6.274, 0.305, 21.528], [2.256, 5.47, 19.676], [5.13, 6.591, 16.607], [4.654, 8.178, 15.208], [-0.451, 3.806, 22.921], [9.104, 7.43, 19.12], [2.138, 5.558, 21.815], [0.693, 5.559, 23.339], [8.805, 0.31, 21.33], [5.285, 0.718, 18.202], [3.552, 7.304, 21.331], [5.946, 2.052, 23.342], [3.445, 0.168, 19.046], [2.91, 2.092, 19.613], [7.595, 5.548, 19.629], [8.944, 0.509, 19.275], [7.609, 2.063, 19.752], [7.585, 2.124, 15.682], [1.278, 5.624, 15.567], [6.07, 9.376, 15.967], [-0.451, 7.306, 22.913], [7.573, 9.158, 19.715], [1.02, 7.306, 21.521], [3.504, 9.054, 23.288], [7.388, 9.055, 21.807], [6.471, 9.293, 18.008], [-0.014, 7.257, 17.526], [6.272, 7.305, 21.52], [0.696, 9.053, 23.338], [3.493, 7.269, 19.23], [8.753, 9.057, 23.283], [3.502, 5.559, 23.293], [2.449, 4.082, 17.471], [8.038, 10.479, 15.306], [5.9, 4.701, 11.91], [10.12, 10.141, 15.459], [9.668, 3.809, 12.06], [0.793, 9.355, 17.073], [7.003, 8.331, 12.789], [4.697, 2.87, 13.666], [8.611, 3.62, 16.084], [-0.028, 9.377, 13.392], [2.726, 6.6, 17.463], [0.62, 7.476, 14.061], [7.873, 0.215, 17.506], [8.097, 7.387, 11.46], [8.309, 5.176, 11.18], [2.395, 8.46, 15.705], [2.046, 10.256, 12.732], [-0.179, 5.393, 13.79], [7.426, 3.672, 17.776], [7.485, 7.439, 17.823], [6.295, 7.2, 14.302]]}, "run_times": ["melt and quench of 2 cells with the learned potential PET-MAD, 64 runs (164 atoms): 2,304 to 6,166 s each on 4 vCPUs (AMD EPYC, Intel Xeon).", "r²SCAN relaxation, 128 runs (164 atoms): 111 to 1,505 s each on 16 vCPUs (AMD EPYC, Intel Xeon).", "HSE06 single point, 4 runs (164 atoms): 470 to 1,416 s each on 16 vCPUs (AMD EPYC, Intel Xeon)."]}